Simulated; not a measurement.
{"formula": "SrNbVO6", "space_group": "P3", "property": "relaxed structure and formation energy", "method": {"name": "r²SCAN", "program": "dft", "known_error": "On oxides and halides in our tests, it missed measured formation enthalpies by 0.07 eV per atom and volumes by 1% on average. Its competing phases and elements may have used any of our builds. Put on one zero, their energies agreed within 0.13 meV per atom in nine of ten, but about one magnetic run in fifty ended in another state."}, "notes": ["A learned potential took the relaxation's first steps, and DFT finished it. No distortion of lower symmetry was looked for, except any that an order of spins or orbitals brings, so the crystal may be unstable against one.", "The hull is built from a list of measured and predicted phases of these elements, in the same method. Most of those were relaxed by a learned potential and then loosely by DFT, which in a few left the potential's cell as it was.", "In our tests the cohesive energies of 22 transition metals missed by 0.4 eV per atom on average, and a compound carries its elements' errors in proportion.", "A label such as O1 counts that element's sites, in the structure's order.", "The formation energy is relative to fcc Sr (ferromagnetic in r²SCAN, unlike the real metal; the moments lower that metal by about 8 meV per Sr atom), bcc Nb, bcc V and O₂ molecules.", "Our list of phases has no other structure of this formula, so none was compared.", "In our tests on thirteen oxides of pentavalent V, the gap in r²SCAN was from 13% narrower than the measured one to 30% wider, and more often wider."], "structure": {"cell": {"a": 5.161, "c": 5.337}, "sites": [["Sr", "1a", 0, 0, 0], ["Nb", "1b", "1/3", "2/3", 0.4476], ["V", "1c", "2/3", "1/3", 0.5534], ["O", "3d", 0.3841, 0.0158, 0.2974], ["O", "3d", 0.3946, 0.3824, 0.704]], "relaxed_in": "r²SCAN", "before_relaxation": {"source": "a calculated one from the Alexandria database", "space_group": "P3", "cell": {"a": 5.234, "c": 5.399}, "sites": [["Sr", "1a", 0, 0, 0], ["Nb", "1b", "1/3", "2/3", 0.4525], ["V", "1c", "2/3", "1/3", 0.5484], ["O", "3d", 0.384, 0.0163, 0.2982], ["O", "3d", 0.393, 0.3813, 0.7061]]}}, "values": {"formation_energy_eV_per_atom": -2.937, "energy_above_hull_meV_per_atom": 47, "cohesive_energy_eV_per_atom": 6.26, "band_gap_eV": 3.23, "gap_is_direct": false, "least_direct_gap_eV": 3.24, "density_g_per_cm3": 4.42, "volume_Å3_per_atom": 13.68, "magnetic_order": "none", "dimensions_of_bonding": 3, "is_polar": true, "nearest_neighbours_Å": {"V–O": 1.74, "Nb–O": 1.87, "Sr–O": 2.51}, "neighbours": {"Sr": "6 O (3 at 2.51 and 3 at 2.55 Å) [SrO₆ octahedron, angles 84 to 97°]", "Nb": "6 O (3 at 1.87 and 3 at 2.14 Å) [NbO₆ octahedron, uneven bonds, angles 76 to 103°]", "V": "6 O (3 at 1.74 and 3 at 2.07 Å) [VO₆ octahedron, uneven bonds, angles 81 to 100°]", "O1": "1 Nb at 1.87 Å, 1 V at 2.07 Å (Nb–O–V 101°) and 1 Sr at 2.51 Å", "O2": "1 V at 1.74 Å, 1 Nb at 2.14 Å (V–O–Nb 102°) and 1 Sr at 2.55 Å"}, "shortest_distances_of_other_pairs_Å": {"Nb–V": 3.03, "Sr–V": 3.82, "Sr–Nb": 3.82}, "lowest_mixture_of_other_formulas": [{"formula": "Sr2V2O7", "space_group": "P-1", "share_of_atoms": 0.407, "formation_energy_eV_per_atom": -3.033, "structure_is_from": "the Materials Project"}, {"formula": "SrNb2O6", "space_group": "P2_1/c", "share_of_atoms": 0.333, "formation_energy_eV_per_atom": -3.131, "structure_is_from": "the Materials Project"}, {"formula": "NbVO5", "space_group": "Pnma", "share_of_atoms": 0.259, "formation_energy_eV_per_atom": -2.718, "structure_is_from": "the Materials Project"}], "energy_above_that_mixture_meV_per_atom": 47}, "notes_on_the_results": {"notes": ["Through its 6 O, Sr shares corners with 6 Nb and 6 V. Through its 6 O, Nb shares edges with 3 V, and corners with 6 Sr. Through its 6 O, V shares edges with 3 Nb, and corners with 6 Sr.", "No moments survive from a start with parallel spins.", "The band gap is indirect, from L to M. The least direct gap lies at L."]}, "run_times": {"relaxation_and_ground_state": ["The learned potential PET-OMat, first guess at the structure, which DFT may not use (9 atoms): 12 s on 4 vCPUs (AMD EPYC).", "r²SCAN single point, 2 runs (9 atoms): 12 s (81 k-points, spin-polarised) and 16 s (7×7×7 k-mesh) on 4 vCPUs (AMD EPYC).", "r²SCAN relaxation (9 atoms, 81 k-points, 9 steps): 17 s on 4 vCPUs (AMD EPYC).", "r²SCAN single point with band energies, 2 runs (9 atoms, 81 k-points): 13 s (bands at 92 k-points) and 16 s (bands at 63 k-points) on 4 vCPUs (AMD EPYC).", "Together these used 5.7 vCPU-minutes."]}}